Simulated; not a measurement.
{"formula": "Cd2SeS", "space_group": "P3m1", "property": "effective masses", "method": {"name": "r²SCAN+rVV10 without spin–orbit coupling or phonons, as the bare bands' conductivity masses, averaged over each edge's carriers at 300 K", "program": "The DFT code and BoltzTraP2 26.3.1", "known_error": "In our tests against HSE06 with spin–orbit coupling, r²SCAN's mean masses were 8% off for the electrons of 12 semiconductors and 13% off for the holes of nine, which were mostly too light."}, "notes": ["A carrier's mass is the harmonic mean over directions.", "The distance to the next band is the least at one k-point, among the states within 0.1 eV of the edge.", "Spin–orbit coupling splits a degenerate valence top, and can make the holes' density-of-states mass lighter.", "The remaining notes are on the crystal's structure and ground state.", "The gap in r²SCAN+rVV10 is typically 20 to 30% too narrow, by our tests."], "structure": {"cell": {"a": 4.228, "c": 6.894}, "sites": [["Cd", "1a", 0, 0, 0], ["Cd", "1b", "1/3", "2/3", 0.4784], ["Se", "1a", 0, 0, 0.6159], ["S", "1b", "1/3", "2/3", 0.1107]], "relaxed_in": "r²SCAN+rVV10", "starting_structure": "a calculated one from the Materials Project"}, "values": {"electron_mass_mₑ": 0.14, "electron_masses_by_direction_mₑ": {"in the ab plane": 0.14, "along c": 0.13}, "electron_density_of_states_mass_mₑ": 0.13, "effective_density_of_conduction_states_at_300_K_per_cm3": 1.2e+18, "conduction_bottom_at": "Γ", "distance_to_the_next_conduction_band_eV": 1.57, "hole_mass_mₑ": 0.99, "hole_masses_by_direction_mₑ": {"in the ab plane": 0.78, "along c": 2.1}, "hole_density_of_states_mass_mₑ": 1.7, "effective_density_of_valence_states_at_300_K_per_cm3": 5.5e+19, "valence_top_at": "Γ", "distance_to_the_next_valence_band_eV": 0.0}, "ground_state": {"method": "r²SCAN+rVV10", "program": "dft", "energy_above_hull_meV_per_atom": 7, "magnetic_order": "none"}, "notes_on_the_results": {"notes": ["Two bands meet at the valence top."]}, "run_times": {"this_property": ["r²SCAN+rVV10 single point with band energies, 6 runs (4 atoms, 144 k-points): from 9 s (bands at 69 k-points) to 22 s (bands at 320 k-points) on 4 vCPUs, summing to 79 s.", "BoltzTraP2, band interpolation and Boltzmann transport (4 atoms, 4 bands, 274 irreducible k-points): 22 s on 4 vCPUs (Intel Xeon).", "Together these used 6.7 vCPU-minutes."]}}